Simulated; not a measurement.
{"formula": "HgTe", "space_group": "F-43m", "property": "Seebeck coefficient against doping and temperature", "of": {"carriers": "electrons"}, "method": {"name": "Boltzmann equation at a constant relaxation time, on HSE06's bands with spin–orbit coupling, as our own script fitted them to its levels and r²SCAN's", "program": "The DFT code and BoltzTraP2 26.3.1", "known_error": "In our tests on five undoped semimetals at 300 K, it had the wrong sign in two, and missed the measured coefficients by 8 to 79 μV/K, while it gave another, Fe₂VAl, a false gap of about 1 eV. In our tests on 16 doped crystals with gaps under 1 eV in r²SCAN, it missed 66 measured coefficients by 20 μV/K in the median, and nine in ten by under 70."}, "notes": ["BoltzTraP2 interpolated the bands from 78 k-points that symmetry leaves distinct, and misses further points near the edges by about 2 meV.", "The undoped values hang on the gap, and the coefficient above all on the assumption that electrons and holes have the same relaxation time.", "Each mass is that of one parabolic band with as many electrons and the same conductivity or Seebeck coefficient. Those are of the electrons alone, and count the undoped crystal's own among them.", "While one sign of carrier conducts, the coefficient depends on how the relaxation time changes with energy, and not on its length. The second set of values has scattering in proportion to the density of states, which in doped crystals missed measurements by more, nearly always falling short, and sometimes had the wrong sign.", "Doping only moves the Fermi level in the static crystal's bands, which is crude at 10²¹ per cm³. Phonon drag and polarons are left out, and whether the crystal can be so doped or so heated isn't calculated."], "caution": "Some of these results are doubtful; see the notes after them.", "structure": {"cell": {"a": 6.526}, "sites": [["Hg", "4a", 0, 0, 0], ["Te", "4c", 0.25, 0.25, 0.25]], "relaxed_in": "r²SCAN+rVV10", "starting_structure": "a measured one from the Crystallography Open Database"}, "values": {"net_doping_per_cm3": [1e+18, 1e+19, 1e+20, 1e+21], "seebeck_coefficient_microvolt_per_K": {"300 K": [-81, -45, null, null], "600 K": [-66, -82, null, null], "900 K": [-57, -87, null, null]}, "seebeck_coefficient_with_scattering_by_density_of_states_microvolt_per_K": {"300 K": [-59, -10, null, null], "600 K": [-62, -26, null, null], "900 K": [-58, -39, null, null]}, "conductivity_over_relaxation_time_1e18_per_ohm_m_s": {"300 K": [0.69, 3.0, null, null], "600 K": [1.5, 2.9, null, null], "900 K": [2.6, 3.4, null, null]}, "undoped_seebeck_coefficient_microvolt_per_K": {"300 K": -61, "600 K": -56, "900 K": -51}, "undoped_seebeck_coefficient_with_scattering_by_density_of_states_microvolt_per_K": {"300 K": -75, "600 K": -66, "900 K": -60}, "undoped_conductivity_over_relaxation_time_1e18_per_ohm_m_s": {"300 K": 0.55, "600 K": 1.4, "900 K": 2.5}, "undoped_carriers_of_each_sign_per_cm3": {"300 K": 1.1e+18, "600 K": 3.6e+18, "900 K": 7.7e+18}, "fermi_level_above_the_conduction_band_bottom_eV": {"300 K": [0.08, 0.24, null, null], "600 K": [0.12, 0.23, null, null], "900 K": [0.17, 0.23, null, null]}, "conductivity_mass_in_electron_masses": {"300 K": [0.066, 0.095, null, null], "600 K": [0.085, 0.1, null, null], "900 K": [0.1, 0.11, null, null]}, "seebeck_mass_in_electron_masses": {"300 K": [0.054, 0.07, null, null], "600 K": [0.064, 0.074, null, null], "900 K": [0.076, 0.081, null, null]}, "highest_power_factor_over_relaxation_time_1e10_W_per_m_K2_s": {"300 K": 0.68, "600 K": 2.1, "900 K": 4.2}, "doping_at_that_power_factor_per_cm3": {"300 K": 4e+18, "600 K": 2e+19, "900 K": 5e+19}, "seebeck_coefficient_at_that_power_factor_microvolt_per_K": {"300 K": -70, "600 K": -70, "900 K": -67}, "gap_of_these_bands_eV": 0.0}, "ground_state": {"method": "r²SCAN+rVV10", "program": "dft", "energy_above_hull_meV_per_atom": 0, "magnetic_order": "none"}, "notes_on_the_results": {"notes": ["The bands are r²SCAN's, corrected by a fit to HSE06's own levels at 67 k-points. Near the edges the fit misses a point that is left out of it by about 10 meV, on average.", "The bands have next to no gap or overlap, against next to no gap or overlap in r²SCAN with spin–orbit coupling. A narrow gap or an overlap can change much with the method, and these results with it.", "Within 0.3 eV of their bottom, the conduction bands have minima at Γ (one valley).", "If the real crystal has a gap, even HSE06 may leave it too narrow or closed, since the structure was relaxed without one, which can move the bonds that set it.", "The undoped crystal's own electrons and holes change the coefficient by 10 μV/K or more up to 10¹⁸ per cm³ at 300 K, up to 10¹⁸ at 600 K and up to 10¹⁹ at 900 K, and the second set's often at heavier doping and lower temperature too. Those values hang on the gap, and on giving electrons and holes the same relaxation time.", "A null Seebeck coefficient at one doping is where the Fermi level would lie over 0.5 eV beyond the gap, which wasn't calculated.", "The highest power factor is sought among the dopings of 10¹⁷ to 10²¹ per cm³ that give the coefficient the carriers' own sign, and leave the Fermi level within 0.5 eV of the gap. At 900 K it is still rising at one of those limits. At 300, 600 and 900 K its coefficient is under 100 μV/K in size, so the carriers' own conduction of heat would leave a poor thermoelectric.", "The remaining notes are on the crystal's structure and ground state.", "The ground state's bands, in r²SCAN+rVV10, touch or overlap only slightly, and that functional can close a real gap."]}, "run_times": {"this_property": ["r²SCAN single point, 2 runs (2 atoms): 2 s (5×5×5 k-mesh) and 5 s (15×15×15 k-mesh) on 4 vCPUs.", "r²SCAN single point with band energies, 3 runs (2 atoms, 9×9×9 k-mesh): from 3 s (bands at 2 k-points) to 11 s (bands at 332 k-points) on 4 vCPUs (AMD EPYC), summing to 20 s.", "r²SCAN+SOC single point with band energies, 6 runs (2 atoms, 9×9×9 k-mesh): from 10 s (bands at 7 k-points) to 17 s (bands at 51 k-points) on 4 vCPUs (AMD EPYC), summing to 77 s.", "Gaussian-process model of a hybrid's correction to the bands, 4 runs: 1 to 2 s each on 4 vCPUs (AMD EPYC), summing to 6 s.", "HSE06+SOC single point with band energies, 3 runs (2 atoms, 5×5×5 k-mesh, light settings): from 69 s (bands at 9 k-points) to 2.8 min (bands at 28 k-points) on 16 vCPUs, summing to 6.0 min.", "BoltzTraP2, band interpolation and Boltzmann transport (2 atoms, 8 bands, 78 irreducible k-points): 10 s on 4 vCPUs (AMD EPYC).", "BoltzTraP2, band interpolation and search for valleys (2 atoms, 8 bands, 78 irreducible k-points): 13 s on 4 vCPUs (AMD EPYC).", "Together these used 1.8 vCPU-hours."]}}